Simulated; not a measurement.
{"formula": "KNaNdTaO5", "space_group": "P4/nmm", "property": "point defect", "of": {"defect": "Ti on Ta's site"}, "method": {"name": "r²SCAN supercell at one k-point, searched from several starting structures in PBEsol, corrected for its size, and set against HSE06's band edges", "program": "VASP 6.6.1, with our DFT code for the band edges and the permittivity, and pydefect 0.10.1 for the correction", "known_error": "Twenty-four acceptors' levels were 0.26 eV from measured ones on average, and mostly too deep; formation energies were 0.5 eV off for Schottky and Frenkel pairs, nearly all in halides, and a like calculation of neutral oxygen vacancies was 0.8 eV off."}, "notes": ["Charges from +3 to −1 were calculated, in a supercell of 72 atoms whose images lie 11.5 Å apart. There, at one mean-value k-point, away from Γ, VASP relaxed 18 defect structures with PBEsol, and then, with r²SCAN, the best at each charge that the defect held. A relaxation stops, often at its first step in the second functional, once it is predicted to gain under 4 meV more in the first or 8 meV in the second, and that gain is counted. One that runs out of steps may have up to 50 meV left. The size correction (after Kumagai and Oba) uses a static permittivity of 11.9 to 12.9 by axis.", "Where Ti has a partly filled d or f shell, its levels are less sure, since r²SCAN misplaces such a shell.", "The remaining notes are on the crystal's structure and ground state.", "Nd is calculated as trivalent, with its 4f electrons held in the core, so their moment and levels are left out. Its PAW file is pslibrary's, regenerated with an added f projector that was set by agreement with VASP.", "The gap in r²SCAN is usually too narrow, but the 4f levels that are left out, above all Pr's and Tb's, can really lie inside a wide gap, and make the real one narrower still.", "The ground state's values with spin–orbit coupling are our DFT code's without it, plus the changes that VASP finds in r²SCAN, since our DFT code can't add it with our PAW files that hold 4f electrons in the core."], "caution": "Some of these results are doubtful; see the notes after them.", "values": {"host_band_gap_eV": 4.97, "stable_charges": [1, 0, -1], "transition_levels": [{"charges": "+1/0", "above_valence_band_eV": 0.76, "below_conduction_band_eV": 4.21}, {"charges": "0/-1", "above_valence_band_eV": 1.1, "below_conduction_band_eV": 3.87}], "formation_energy_with_fermi_level_at_valence_band_top_eV": {"+1": 0.29, "0": 1.05, "-1": 2.15}, "formation_energy_with_fermi_level_in_mid_gap_eV": -0.33, "growth_for_these_energies": {"favours_the_defect": "most", "chemical_potentials_from_elements_at_0_K_eV": {"Ti": -9.02, "Ta": -10.08}, "in_equilibrium_with": ["O₂ gas at 1000 K and 1 bar", "solid Nd₂O₃ from the Materials Project", "solid KNaTiO₃ from the Materials Project"]}, "unpaired_electrons": {"+1": 0, "0": 1, "-1": 0}, "capture_of_a_carrier": {"charge_before": 0, "captures": "electron", "zero_phonon_line_eV": 3.87, "relaxation_energy_eV": 1.47, "mean_phonon_energy_meV": 50, "huang_rhys_factor": 29.5, "classical_barrier_to_nonradiative_capture_eV": 0.98, "emission_peak_if_radiative_eV": 2.4, "emission_width_at_300_K_eV": 0.74}}, "structure": {"origin_choice": 2, "cell": {"a": 5.742, "c": 8.246}, "sites": [["K", "2a", 0.75, 0.25, 0], ["Na", "2c", 0.25, 0.25, 0.2409], ["Nd", "2b", 0.75, 0.25, 0.5], ["Ta", "2c", 0.25, 0.25, 0.7431], ["O", "2c", 0.25, 0.25, 0.9664], ["O", "8j", 0.0201, 0.0201, 0.6726]], "relaxed_in": "r²SCAN", "starting_structure": "a calculated one from the Materials Project"}, "ground_state": {"method": "r²SCAN", "program": "our DFT code", "energy_above_hull_meV_per_atom": 0, "magnetic_order_without_4f_moments": "none"}, "notes_on_the_results": {"notes": ["Aligned by the mean electrostatic potential, HSE06's valence-band top lies 0.72 eV below r²SCAN's, and its conduction-band bottom 0.30 eV above r²SCAN's, whose gap is 3.95 eV with the supercell's settings. These values leave out spin–orbit coupling, which hardly changes the ground state's gap. The 4f electrons of Nd are held in the core, so any band edge, level or trapping that they would bring is left out. Unless it is said below, a deep level stays put while those edges move, so its depth changes by that edge's shift.", "At a charge of −1, it has 5 O at 1.79 to 1.96 Å, where Ta had 5 O at 1.84 to 1.96 Å. At a charge of 0, with one unpaired electron and 83% of the atoms' spin on two O, it has 5 O at 1.78 to 1.99 Å, where Ta had 5 O at 1.84 to 1.96 Å. At a charge of +1, it has 5 O at 1.80 to 2.00 Å, where Ta had 5 O at 1.84 to 1.96 Å, and one O atom has moved 1.6 Å off its site, and two O have formed a bond of 1.52 Å.", "At a charge of 0 the defect can capture an electron from the conduction-band bottom, which frees 3.87 eV. The atoms then move, by 3.5 amu^½ Å in mass-weighted distance, and give 1.47 eV to phonons, so the emission peaks at 2.40 eV. Of that relaxation, 0.45 eV is the correction for the cell's size, mostly for the ions' polarisation beyond it. The motion and its forces are only those within the cell. By the forces that set off that motion, the phonons' mean energy is 50 meV, and so the Huang–Rhys factor is 30. That makes the band 0.64 eV wide at half its height in the cold, and 0.74 eV at 300 K. The two states' parabolas cross 0.98 eV up, which is the classical barrier to capture without light. Any error in HSE06's gap passes into these energies. Stiff modes rule the phonons' mean energy, so the Huang–Rhys factor is a lower bound. In our tests in GaN, this method's emission peaks were 0.15 to 0.9 eV too low.", "O₂ is taken as no richer than at 1000 K and 1 bar, and all else is at 0 K. With the Fermi level less than 2.82 eV below the conduction-band bottom its energy is below zero, so it would form until it had pushed the Fermi level back.", "By this method, the last hole at a charge of +1 is bound hardly more deeply, if at all, than one that traps itself in the perfect crystal, which gains 0.81 eV with its self-interaction avoided. So it may belong or pass to the host, and that charge may not be stable. This Ti has no valence electron left to give once the defect's charge is −1, so at +1 the further holes are on the host's atoms. Only the nearest neighbours are listed, so longer bonds may be left out. In such a compound of Ta, HSE06's gap may be too wide as well as too narrow, and the levels' depths err with it. The edges' error also passes into the formation energies of charged states, and of those with a shallow or localised carrier."]}, "run_times": {"this_property": ["Our DFT code, r²SCAN single point (18 atoms, 36 k-points): 5 s on 4 vCPUs (AMD EPYC).", "Our DFT code, HSE06 single point (18 atoms, 32 k-points): 19 s on 16 vCPUs (AMD EPYC).", "Our DFT code, r²SCAN single point with band energies (18 atoms, 64 k-points, bands at 4 k-points): 15 s on 4 vCPUs (Intel Xeon).", "Our DFT code, r²SCAN DFPT Γ-point phonons, permittivity and Born charges with their ground state (18 atoms, 36 k-points): 2.6 min on 16 vCPUs (AMD EPYC).", "pydefect, finite-size charge corrections, 19 runs: 2 to 4 s each on 4 vCPUs, summing to 44 s.", "Its runs, timed or not, include those on the perfect crystal, and any on an element, but not those behind its hull of competing phases."]}}